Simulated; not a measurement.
{"formula": "Sr4SeS3", "space_group": "C2/m", "property": "point defect", "of": {"defect": "Se on S's site", "site": ["S", "2d", 0, 0.5, 0.5]}, "method": {"name": "HSE06 supercell at one k-point, with the atoms held where r²SCAN+rVV10 left them after a search in PBEsol, and corrected for its size", "program": "VASP 6.6.1, with our DFT code for the band gap and the permittivities, and pydefect 0.10.1 for the correction", "known_error": "This sort of defect wasn't checked systematically, but donors' levels deeper than 0.1 eV were 0.3 eV from measured ones on average, and anion vacancies' 0.5 eV; it binds localised holes less deeply than our study in r²SCAN, by up to 2 eV in the widest gaps."}, "notes": ["An electron that might trap itself beside it wasn't sought. Only the nearest neighbours are listed, so longer bonds may be left out.", "The remaining notes are on the crystal's structure and ground state.", "The gap in r²SCAN+rVV10 is typically 20 to 30% too narrow, by our tests."], "caution": "Some of these results are doubtful; see the notes after them.", "values": {"host_band_gap_eV": 3.27, "stable_charges": [0], "transition_levels": []}, "structure": {"cell": {"a": 14.241, "b": 4.293, "c": 7.44, "beta": 100.04}, "sites": [["Sr", "4i", 0.1255, 0, 0.3804], ["Sr", "4i", 0.3714, 0, 0.129], ["Se", "2a", 0, 0, 0], ["S", "2d", 0, 0.5, 0.5], ["S", "4i", 0.2514, 0, 0.7491]], "relaxed_in": "r²SCAN+rVV10", "starting_structure": "a calculated one from the Materials Project"}, "ground_state": {"method": "r²SCAN+rVV10", "program": "our DFT code", "energy_above_hull_meV_per_atom": 5, "magnetic_order": "none"}, "notes_on_the_results": {"notes": ["Charges from +2 to −2 were calculated, in a supercell of 48 atoms whose images lie 11.4 Å apart. There, at one mean-value k-point, away from Γ, VASP relaxed 18 defect structures with PBEsol, and then, with r²SCAN+rVV10, the best at each charge that the defect held. A relaxation stops, often at its first step in the second functional, once it is predicted to gain under 4 meV more in the first or 8 meV in the second, and that gain is counted. One that runs out of steps may have up to 50 meV left. The size correction (after Kumagai and Oba) uses a static permittivity of 10.3. Of two sites it is on the one that is lowest at a charge of 0, by 0.02 eV in PBEsol. Its other charges were started only there, and on another site its levels may differ.", "VASP then ran HSE06 on two of the defect's structures and on the perfect cell, with the atoms held. Those are the states that were stable in r²SCAN or might become so, and the hybrid hasn't tested any other charge. The valence-band top is the perfect cell's highest level, moved by r²SCAN's step from its k-point to the true top, and the gap of 3.3 eV is HSE06's by our DFT code.", "The defect is neutral at every Fermi level, with no level found in the gap. No positive state was found to be stable in the gap (though the crossing (+1/0) lies only 0.28 eV inside the valence band). No negative state was found to be stable in the gap.", "Counting from the valence-band top, the study from r²SCAN+rVV10's energies, in the same gap, has (+1/0) at 0.01 eV. That study's energy at a charge of +1 isn't plain r²SCAN's, whose self-interaction tends to spread a carrier. The trapped hole's energy is taken from its orbital, as calculated in the same structure without that carrier.", "At a charge of 0, it has 6 Sr at 3.08 Å, where S had 6 Sr at 3.03 Å.", "HSE06 often makes so wide a gap too narrow, by a few tenths of an eV or, in the widest, by over 2 eV, so levels may lie further from one edge or both than is given, and one just inside the true gap may be missed."]}, "run_times": {"this_property": ["Our DFT code, r²SCAN single point, 2 runs (8 atoms): 8 s (48 k-points) and 12 s (200 k-points) on 4 vCPUs (AMD EPYC).", "Our DFT code, r²SCAN single point with band energies, 3 runs (8 atoms, 48 k-points): from 8 s (bands at 15 k-points) to 19 s (bands at 97 k-points) on 4 vCPUs (AMD EPYC), summing to 37 s.", "Our DFT code, HSE06 single point (8 atoms, 48 k-points): 23 s on 16 vCPUs (AMD EPYC).", "Our DFT code, r²SCAN single point with band energies (8 atoms, 80 k-points, bands at 4 k-points): 8 s on 4 vCPUs (AMD EPYC 9R45).", "Our DFT code, r²SCAN DFPT Γ-point phonons, permittivity and Born charges with their ground state (8 atoms, 48 k-points, further k-points of its own for the field's response): 2.2 min on 4 vCPUs (Intel Xeon Platinum 8488C).", "pydefect, finite-size charge corrections, 22 runs: 1 to 3 s each on 4 vCPUs, summing to 40 s.", "Its runs, timed or not, include those on the perfect crystal, and the semilocal search for the defect's structures."]}}